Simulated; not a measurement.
{"formula": "CuPdP2O7", "space_group": "C2", "property": "magnetic ground state among collinear orders", "method": {"name": "r²SCAN+U (U = 3 eV on Cu)", "program": "dft", "known_error": "It can choose the wrong order, or give one to a crystal that really has none, and on three antiferromagnets of divalent Cu in our tests, r²SCAN with a U made the strongest coupling 1.3 to 1.9 times the measured one. Its competing phases and elements may have used any of our builds. Put on one zero, their energies agreed within 0.13 meV per atom in nine of ten, but about one magnetic run in fifty ended in another state."}, "notes": ["The moments are spins alone, and a site's is that within a sphere whose radius is about 0.4 of its atom's shortest bond.", "A label such as O2 counts that element's sites, in the structure's order.", "In our tests on ten oxides and oxychlorides of divalent Cu, the gap in r²SCAN with a U missed measured ones by 0.4 eV on average, and was from 1.0 too narrow to 0.4 too wide.", "Where Cu is beyond divalent, the gap and the moments can be false: r²SCAN with a U gave both to LaCuO₃, whose films are paramagnetic metals (Wang et al., arXiv:2504.07369, 2025)."], "caution": "Some of these results are doubtful; see the notes after them.", "values": {"magnetic_order": "antiferromagnetic", "kind_of_order_is_decided_in_this_method": true, "net_moment_μB_per_formula_unit": 0.0, "site_moments_μB": {"Cu": [0.77, -0.77], "O2": [0.03, -0.03], "O3": [0.04, -0.04]}, "list_of_orders": [{"order": "the ground state's order (spins opposed in all of the Cu–Cu pairs at 4.67 Å and none at 5.53 Å)", "energy_meV_per_magnetic_atom": -12.4}, {"order": "spins opposed in none of the Cu–Cu pairs at 4.67 Å and all at 5.53 Å", "energy_meV_per_magnetic_atom": -12.4}, {"order": "spins opposed in all of the Cu–Cu pairs at 4.67 Å and half at 5.53 Å", "energy_meV_per_magnetic_atom": -6.3}, {"order": "spins opposed in none of the Cu–Cu pairs at 4.67 Å and half at 5.53 Å", "energy_meV_per_magnetic_atom": -6.3}, {"order": "parallel spins", "energy_meV_per_magnetic_atom": 0}]}, "structure": {"cell": {"a": 7.323, "b": 8.294, "c": 4.667, "beta": 111.88}, "sites": [["Cu", "2a", 0, 0, 0], ["Pd", "2a", 0, 0.3756, 0], ["P", "4c", 0.1834, 0.6813, 0.4181], ["O", "2b", 0, 0.6311, 0.5], ["O", "4c", 0.1396, 0.1819, 0.2677], ["O", "4c", 0.162, 0.8459, 0.2792], ["O", "4c", 0.2035, 0.546, 0.2124]], "relaxed_in": "r²SCAN+U (U = 3 eV on Cu)", "starting_structure": "a calculated one from the Open Quantum Materials Database"}, "ground_state": {"method": "r²SCAN+U", "program": "dft", "energy_above_hull_meV_per_atom": 36}, "notes_on_the_results": {"notes": ["By their coarse meshes of k-points, the list's energies can be several meV off.", "The crystal's relaxation moved far from the starting structure.", "The crystal lies 36 meV per atom above another structure of this formula, one built by analogy with a form of HgPdP₂O₇, in space group C2/c.", "Spins are opposed in all of the Cu–Cu pairs at 4.67 Å and in none at 5.53 Å. The spins form alternating (001) layers, 4.3 Å apart.", "This is the lowest state found from 11 collinear starts. The list's distances and energies, per Cu, are from rougher runs with fewer k-points, on the structure relaxed from parallel spins. With the full k-points, and relaxed only where that promised a gain, this state lies 12.4 meV per Cu below parallel spins. Relaxing this order promised next to no gain, so its structure is the one to which the parallel start relaxed. The list leaves out further states, from 0.0 up.", "The electrons with a U may settle in several states, and this is the lowest that a search found in this cell."]}}